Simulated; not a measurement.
{"material": "amorphous Sb₁₃Te₈₇", "nominal_atomic_percent": {"Sb": 13.0, "Te": 87.0}, "how_its_cells_were_made": "A learned potential (a NEP) cooled 6 melts of about 100 atoms (starting temperature 1200 K) at 0.7 to 2.1 K/ps, under 0.3 GPa, and another, PET-MAD, annealed them. VASP, in r²SCAN+rVV10 without spin, then relaxed each glass's atoms and volume at 0 K. The melts were cooled under a load, which was chosen to bring six trial glasses near their measured densities. So fast a quench leaves more disorder than a real glass has, and the composition may really crystallise or unmix.", "cells": 6, "density": {"method": "The volume that VASP's r²SCAN+rVV10 gave after the learned potential's quench.", "known_error": "It was about 4% under the measured density in 32 chalcogenide glasses and films.", "g_per_cm3": 5.82}, "thermal_conductivity": {"method": "Calculated by the harmonic theory of Allen and Feldman, in r²SCAN+rVV10 without spin, by our plane-wave PAW DFT code. That relaxed each cell's atoms again at its volume, to 0.003 eV/Å, and found its force constants by perturbation theory, at 300 eV and Γ. They were interpolated to 4×4×4 wavevectors, with the long-ranged forces of the Born charges. Those forces are left out in cells 1, 2, 3, 5 and 6, where the filled and empty levels at that k-point, which may be a defect's, lie within 0.5 eV, and the levels there are smeared by 0.05 eV. A mode's diffusivity sums its couplings to the others by the heat flux, and we gave that sum's delta function a Gaussian's standard deviation of 0.24 to 0.26 meV, which is four spacings of the lower half of the modes. The modes have Bose–Einstein statistics, and the structure is frozen at every temperature. Anharmonicity, the long free paths of sound waves, any electrons' heat and a film's interfaces are left out.", "known_error": "It usually reads low, and it failed its check on changes. For about 35 chalcogenide glasses and films at room temperature, it gave a median of about 0.75 of the measured value, and 0.6 to 1.15 for eight in ten. Most bulk selenides read about 0.7, as did Ge₂Sb₂Te₅, the best-measured film, while one laboratory's films and two Te-rich glasses mostly read high. It followed the changes among bulk Ge–Ga–Se glasses, but among like tellurides it did worse than assuming none. Other temperatures are unchecked, and many such glasses soften or crystallise below 600 K.", "numerical_tests": "In tests on about ten chalcogenide cells, another k-point moved the value at 300 K by up to 4%, and the recommended 500 eV by about 1% at most. Leaving out the Born charges' forces lowered it by 2 to 6%. VASP's force constants, with our own sum, gave 7% more in one cell. Twice the atoms moved GeSe₂'s by −1 ± 3%.", "cautions": ["Some of these results are doubtful; see the notes after them."], "at_300_k_w_per_m_k": 0.15, "its_standard_error_over_the_cells": 0.003, "by_cell_at_300_k_w_per_m_k": {"1": 0.148, "2": 0.157, "3": 0.14, "4": 0.155, "5": 0.159, "6": 0.141}, "thermal_diffusivity_at_300_k_mm2_per_s": 0.133, "by_temperature_w_per_m_k": {"100 K": 0.141, "150 K": 0.147, "200 K": 0.148, "250 K": 0.149, "300 K": 0.15, "400 K": 0.15, "500 K": 0.151, "600 K": 0.151}, "notes_on_the_results": {"cautions": ["In cell 2, some interpolated modes away from Γ are imaginary, and are left out."]}}, "minimum_thermal_conductivity": {"method": "Cahill and Pohl's formula, for comparison, with the speeds of sound from Voigt's averages of VASP's r²SCAN+rVV10 elastic constants. For those a learned potential proposed how the ions follow a strain.", "known_error": "It reads high. For about 35 chalcogenides, the value at 300 K was a median 1.3 times the measured one, and 1.1 to 2.1 for eight in ten. Such cells' Young's moduli average about 14% under the measured ones, so the speeds are probably a little low.", "longitudinal_and_transverse_speeds_km_per_s": [2.2, 1.16], "at_300_k_w_per_m_k": 0.23, "at_high_temperature_w_per_m_k": 0.23}, "thermodynamics": {"method": "Our harmonic sums over the same r²SCAN+rVV10 modes of our DFT code, at constant volume.", "known_error": "They weren't checked against measurements. They leave out anharmonicity, expansion, the glass transition and the configurational entropy.", "heat_capacity_j_per_g_k": {"100 K": 0.17, "150 K": 0.183, "200 K": 0.189, "250 K": 0.192, "300 K": 0.193, "400 K": 0.195, "500 K": 0.195, "600 K": 0.196}, "vibrational_entropy_at_300_k_j_per_k_and_mole_of_atoms": 52.1, "zero_point_energy_mev_per_atom": 15.8}, "vibrations": {"method": "Our sums over the same harmonic r²SCAN+rVV10 modes and Allen–Feldman diffusivities of our DFT code, with the cells pooled. A participation ratio is 1 where all atoms share a mode's energy equally.", "known_error": "They weren't checked against measurements. In four cells of various glasses, VASP's wavenumbers agreed within about 5 cm⁻¹ (root mean square). So small a cell describes the lowest band poorly, and overstates a localised mode's participation ratio.", "columns": ["per cent of the modes", "their mean diffusivity in mm²/s", "per cent of the conductivity at 300 K", "their mean participation ratio at Γ", "per cent of the infrared intensity at Γ, by the Born charges of cell 4"], "by_wavenumber_per_cm": {"0 to 20": [4.5, 0.43, 14.6, 0.45, 1.3], "20 to 40": [14.4, 0.26, 28.5, 0.52, 6.0], "40 to 60": [17.9, 0.179, 24.3, 0.5, 13.3], "60 to 80": [16.7, 0.125, 15.8, 0.43, 14.9], "80 to 100": [10.7, 0.073, 5.9, 0.26, 12.5], "100 to 120": [7.6, 0.053, 3.0, 0.18, 20.6], "120 to 140": [9.6, 0.053, 3.7, 0.24, 18.7], "140 to 160": [11.6, 0.038, 3.2, 0.22, 8.8], "160 to 180": [6.8, 0.017, 0.9, 0.12, 4.0], "180 to 200": [0.1, 0.001, 0.0, 0.03, 0.0]}}, "notes_on_the_results": {"remarks": ["4 of the 6 melts showed Bragg peaks at first, and ended amorphous only when cooled again, faster."]}, "run_times": ["r²SCAN+rVV10 relaxation, perturbation theory and Allen–Feldman sums in our DFT code, 5 runs (97 to 104 atoms): 2,317 to 4,375 s each on 16 vCPUs (AMD EPYC).", "r²SCAN+rVV10 relaxation, perturbation theory with a field and Allen–Feldman sums in our DFT code (97 atoms): 3,579 s on 16 vCPUs (AMD EPYC)."]}